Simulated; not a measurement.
{"formula": "C10H8Br2CdCl2N2", "space_group": "P2_1/c", "property": "refractive index and optical absorption", "method": {"name": "r²SCAN+rVV10 by independent particles, moved to HSE06's gap, without excitons, local fields, phonons or spin–orbit coupling", "program": "dft", "known_error": "In our tests on 54 crystals with direct gaps over 1.2 eV, it missed the refractive index measured below the gap by 3% on average, while Abbe numbers were about a quarter too high, and absorption near the edge was often only half the measured."}, "notes": ["Local fields would lower the index and the absorption most for light polarised perpendicular to its chains.", "The onsets rest on HSE06's gap, which is too narrow in such halides, and leave out excitons, which lower a real edge and so take back part of that error. In our tests on five, that gap lay from 1.5 eV under the measured edge of absorption to 0.3 above it.", "The remaining notes are on the crystal's structure and ground state.", "The gap in r²SCAN+rVV10 is typically 20 to 30% too narrow, by our tests."], "structure": {"cell": {"a": 3.867, "b": 14.541, "c": 11.764, "beta": 89.39}, "sites": [["N", "4e", 0.0118, 0.1604, 0.9532], ["H", "4e", -0.0017, 0.0808, 0.377], ["H", "4e", 0.2349, 0.6979, 0.2563], ["H", "4e", 0.2141, 0.636, 0.7017], ["H", "4e", 0.2411, 0.1971, 0.1045], ["Cd", "2a", 0, 0, 0], ["C", "4e", 0.0025, 0.1533, 0.398], ["C", "4e", 0.1251, 0.7189, 0.1761], ["C", "4e", 0.1153, 0.689, 0.646], ["C", "4e", 0.1363, 0.2227, 0.0255], ["C", "4e", 0.1358, 0.184, 0.5003], ["Br", "4e", 0.5033, 0.5306, 0.3358], ["Cl", "4e", 0.3006, 0.1074, 0.5983]], "relaxed_in": "r²SCAN+rVV10", "starting_structure": "a measured one from the Crystallography Open Database"}, "values": {"refractive_index_at_long_wavelengths": 1.82, "electronic_permittivity": 3.32, "refractive_index_at_589_nm": 1.87, "refractive_index_at_589_nm_by_polarisation": {"at 26° from a": 1.66, "along b": 1.93, "at 25° from c": 1.99}, "birefringence_at_long_wavelengths": 0.299, "birefringence_at_589_nm": 0.33, "abbe_number": 26, "onset_of_direct_absorption_at_1_per_μm_eV": 4.6, "onset_above_band_gap_eV": 0.44, "onset_of_direct_absorption_at_10_per_μm_eV": 5.01, "direct_absorption_at_589_nm_per_μm": 0, "efficiency_of_an_ideal_solar_cell_0.5_μm_thick_by_direct_absorption_percent": 0.0}, "ground_state": {"method": "r²SCAN+rVV10", "program": "dft", "energy_above_hull_meV_per_atom": 297, "magnetic_order": "none"}, "notes_on_the_results": {"notes": ["Every transition is moved up by 0.87 eV, which makes the least direct gap 4.47 eV, as in HSE06. The band gap in HSE06 is 4.17 eV, and without phonons nothing is absorbed between the two.", "The transition across r²SCAN+rVV10's least direct gap, at Γ, is weak: its Kane energy 2|p|²/m is 0.06 eV, as a mean over polarisations. That is summed over the 2 transitions within about 0.03 eV of the lowest. The first transition at that point whose mean Kane energy is 1 eV or more lies 1.08 eV higher.", "Some polarisation reaches 1 per μm at 4.58 eV, and at 4.75 eV all of them do, a spread of 0.17 eV. The first polarisation lies at 33° from c and the last at 27° from a, 84° apart.", "Up to 11 eV, the mean ε₂, smoothed by 0.1 eV, has peaks of 4.5 at 6.0 eV, 3.7 at 6.8 eV and 2.7 at 7.9 eV."]}, "run_times": {"this_property": ["HSE06 single point with band energies (50 atoms, 10 k-points, bands at 7 k-points): 25 s on 32 vCPUs (AMD EPYC).", "r²SCAN+rVV10 single point with independent-particle optics (50 atoms, 24 k-points, 250 bands, k·p interpolation between the k-points): 44 s on 16 vCPUs (AMD EPYC).", "r²SCAN+rVV10 single point with independent-particle optics (50 atoms, 24 k-points, 1 k-point for the optics, 84 empty bands): 27 s on 16 vCPUs (AMD EPYC).", "Together these used 32 vCPU-minutes."]}}